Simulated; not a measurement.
{"formula": "Cs2WBr6", "space_group": "Fm-3m", "property": "magnetic ground state among collinear orders", "method": {"name": "r²SCAN+U+rVV10 (U = 3 eV on W)", "program": "dft", "known_error": "On oxides and halides with a U in our tests, it told rightly whether a magnet has a net moment or is an antiferromagnet in 158 of 184, missed measured ordered moments by 0.3 μB on average, and gave an order to 10 of 11 that really have none. Its competing phases and elements may have used one too. Put on one zero, their energies agreed within 0.13 meV per atom in nine of ten, but about one magnetic run in fifty ended in another state."}, "notes": ["The moments are spins alone, and a site's is that within a sphere whose radius is about 0.4 of its atom's shortest bond. That holds only a third to three quarters of a 4d or 5d ion's spin.", "The values with spin–orbit coupling rest on a further run, with no atom moved and the spins started along c. All the others leave it out.", "The magnetic orders were compared without spin–orbit coupling, which is strong on W, and can change which is lowest."], "caution": "Some of these results are doubtful; see the notes after them.", "values": {"magnetic_order": "antiferromagnetic", "kind_of_order_is_decided_in_this_method": true, "net_moment_μB_per_formula_unit": 0.0, "site_moments_μB": {"W": [1.41, -1.41]}, "with_spin_orbit": {"sizes_of_spin_moments_μB": {"W": 1.38}}, "without_it_on_the_same_k_points": {"sizes_of_spin_moments_μB": {"W": 1.41}}, "list_of_orders": [{"order": "the ground state's order (spins opposed in half of the W–W pairs at 7.55 Å)", "energy_meV_per_magnetic_atom": -0.9}, {"order": "spins opposed in 2/3 of the W–W pairs at 7.55 Å", "energy_meV_per_magnetic_atom": -0.8}, {"order": "parallel spins", "energy_meV_per_magnetic_atom": 0}, {"order": "no moments", "energy_meV_per_magnetic_atom": 1252}]}, "structure": {"cell": {"a": 10.678}, "sites": [["Cs", "8c", 0.25, 0.25, 0.25], ["W", "4a", 0, 0, 0], ["Br", "24e", 0.2397, 0, 0]], "relaxed_in": "r²SCAN+U+rVV10 (U = 3 eV on W)", "starting_structure": "a measured one from the Crystallography Open Database"}, "ground_state": {"method": "r²SCAN+U+rVV10", "program": "dft", "energy_above_hull_meV_per_atom": 0}, "notes_on_the_results": {"notes": ["By their coarse meshes of k-points, the list's energies can be several meV off.", "Spins are opposed in half of the W–W pairs at 7.55 Å and in all at 10.68 Å. The spins form alternating (111) layers, 6.2 Å apart. The spins lie 7.6 Å or more apart and hardly couple, so they would be paramagnetic at all but the lowest temperatures.", "This is the lowest state found from four collinear starts. The list's distances and energies, per W, are from rougher runs with fewer k-points, on the structure relaxed from parallel spins. With the full k-points, and relaxed only where that promised a gain, this state lies 0.9 meV per W below parallel spins. Relaxing this order promised next to no gain, so its structure is the one to which the parallel start relaxed.", "The electrons with a U may settle in several states, and this is the lowest that a search found in this cell. The orbitals with a U have less symmetry than the starting structure, and the atoms were free to follow. A run that starts from free atoms' orbitals, with high parallel spins, ends instead in a metal. Before DFT's relaxation, which may have begun from a structure that a learned potential had relaxed, that lies 43 meV per atom above the lowest state that a search of the orbitals finds.", "The gap in r²SCAN+U+rVV10 may be too narrow, but a U on Mo or W can also open a gap in a crystal that is really a metal."]}}